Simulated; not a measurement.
{"material": "amorphous As₄₈Ge₂₁Se₃₁", "family": "selector and phase-change alloys", "design": {"base": "As", "second": "Se", "second_percent": 31, "third": "Ge", "third_percent": 21, "fourth": null, "fourth_percent": 0}, "nominal_atomic_percent": {"As": 48.0, "Ge": 21.0, "Se": 31.0}, "method": "One cell of this glass, which learned potentials quenched from the melt and DFT then relaxed. One cell's values scatter about the glass's. The melts were cooled under a load, which was chosen to bring six trial glasses near their measured densities. So fast a quench leaves more disorder than a real glass has, and the composition may really crystallise or unmix. The cells were relaxed in r²SCAN+rVV10 at one k-point, without spin, first by VASP and then more tightly by our DFT code, which moved this cell's atoms by up to 0.02 Å. The density, the neighbours, the spectrum and HSE06's levels are our DFT code's, of the cells as it left them. The moduli, the formation energy and any dielectric constant are VASP's, of the cells as VASP had left them. A cell counts as relaxed if no force is over 0.15 eV/Å. A learned potential proposes how the ions follow a strain or a field, and directions in which it slides are pinned. That can leave one cell's modulus a fifth too high. The moduli are Voigt's averages, an upper bound. Neighbours are counted within 0.4 Å of the sum of their covalent radii but not across four-membered rings, and their means are over the atoms. The mean bond length averages each kind of bond's median. The formation energy is from the elements' crystals and molecules, whose runs had their own cutoff and k-meshes, with no correction. The electrons' responses are plain r²SCAN's. The spectrum is our DFT code's, of independent electrons on a 2×2×2 mesh, with the empty bands raised by HSE06's shift. Tauc's line is fitted where α is 100,000 to 400,000 per cm. The index is at 1550 nm, from that spectrum alone. The index leaves out the defects' absorption, below the Tauc gap or under 0.25 eV in r²SCAN. From that cut up to the foot of the range of Tauc's fit, or to 0.2 eV above the cut if that is higher, ε₂ is capped by a curve of Tauc's form, (1 − cut/E)², which is scaled to meet the spectrum there, so that ε₂ falls to zero with no step. That shape is a choice. The cut, and the share of ε₂ that the cap keeps, are the whole glass's. A nearly gapless cell's index can be a fifth from the others'. In plain r²SCAN this cell's gap is 0.34 eV at Γ, but 0.05 eV on the spectrum's mesh, so a gap at Γ overstates its band gap.", "check_against_measurements": {"summary": "Against measurements on chalcogenide films and glasses, this method's mean error, and its root-mean-square error in a change, were: density 3% low and 4% (32 cases, and 1 with no value); Young's modulus 14% low and 20% (32 cases); index 7% high and 11% (18 cases); dielectric constant κ 4% high and 24% (8 cases, and 2 with no value); Tauc gap 22% low and 29% (27 cases). Over amorphous materials of all sorts, they were 1% high and 2% for 50 bond lengths, and 1% high and 13% for 53 coordination numbers. Between like materials the Tauc gap did no better than predicting no change. There were too few cases to judge dielectric constant κ. No formation energy or thermal conductivity was compared. The check didn't have the cap on the spectrum, or our DFT code's relaxation, spectra and levels, so the errors with those are untested.", "properties": {"density": {"bar": "met", "least_change_taken_as_resolved": "10%"}, "Young's modulus": {"bar": "missed, with an error in a change of 20%, against a bar of 13% and 44% for predicting no change", "least_change_taken_as_resolved": "22%"}, "refractive index": {"bar": "missed, with an error in a change of 11%, against a bar of 3.5% and 22% for predicting no change", "least_change_taken_as_resolved": "13%"}, "mean bond length": {"bar": "missed, with an error in a change of 2.7% among films, against a bar of 2% and 22% for predicting no change", "least_change_taken_as_resolved": "4%"}, "mean coordination number": {"bar": "missed, with an error in a change of 13% (15% among films), against a bar of 10% and 69% for predicting no change", "least_change_taken_as_resolved": "17%"}}, "failed": {"Tauc gap, between like materials": "an error in a change of 29%, against a bar of 9% and 24% for predicting no change"}}, "atoms_in_the_cell": {"As": 48, "Ge": 21, "Se": 31}, "density_g_per_cm3": 4.73, "youngs_modulus_gpa": null, "mean_coordination": 2.88, "mean_bond_length_angstrom": 2.447, "formation_energy_ev_per_atom": -0.021, "refractive_index": 3.319, "tauc_gap_ev": 1.127, "bulk_modulus_gpa": null, "shear_modulus_gpa": null, "hse06_gap_between_levels_at_gamma_ev": 0.424, "failures": ["It gave no response to a field. As VASP had left it, its gap in r²SCAN is under 0.25 eV, which is too narrow for a finite field."], "structure_from_the_learned_potential": {"cubic_cell_side_angstrom": 13.827, "positions_angstrom": {"As": [[13.577, 3.799, 3.116], [13.52, 12.412, 2.386], [11.81, 13.091, 12.577], [8.831, 8.732, 11.723], [11.787, 4.942, 12.329], [2.295, 9.448, 3.636], [4.806, 1.401, 4.57], [10.466, 9.417, 2.575], [4.147, 2.132, 7.85], [10.018, 11.916, 13.796], [1.926, 2.181, 6.679], [11.193, 6.445, 0.413], [3.078, 0.959, 11.288], [12.18, 2.691, 13.237], [0.225, 12.701, 4.759], [10.631, 1.374, 11.818], [8.472, 13.498, 4.851], [9.093, 9.155, 5.909], [2.435, 11.597, 4.88], [2.353, 1.115, 4.484], [0.698, 0.667, 11.592], [11.814, 1.37, 9.609], [11.587, 8.692, 8.814], [7.623, 10.646, 2.02], [3.118, 2.332, 13.342], [2.136, 3.863, 11.542], [11.123, 9.682, 0.168], [11.899, 12.044, 10.297], [13.275, 4.564, 5.497], [8.862, 3.922, 8.53], [12.65, 8.4, 5.459], [6.342, 8.62, 2.538], [12.404, 5.121, 9.41], [8.803, 6.936, 13.567], [1.183, 1.545, 0.941], [6.47, 8.718, 10.89], [8.419, 11.154, 12.068], [12.513, 8.218, 3.053], [1.972, 4.425, 5.771], [1.114, 7.654, 4.934], [4.865, 0.066, 6.679], [7.298, 2.968, 3.02], [8.227, 7.069, 2.218], [9.499, 6.052, 7.461], [2.064, 2.929, 2.87], [0.214, 2.199, 9.813], [10.427, 6.666, 9.674], [5.908, 8.336, 13.27]], "Ge": [[6.908, 5.032, 1.626], [0.385, 5.469, 12.319], [13.569, 7.221, 8.839], [1.536, 10.915, 7.079], [0.213, 10.003, 2.366], [7.277, 0.496, 6.827], [1.673, 7.559, 7.321], [6.677, 12.176, 3.76], [3.395, 6.305, 0.17], [11.22, 3.316, 8.252], [7.625, 2.954, 6.643], [6.155, 2.372, 12.919], [10.813, 2.771, 1.454], [7.394, 7.247, 7.906], [13.093, 10.78, 5.997], [9.696, 11.496, 5.492], [0.539, 12.475, 10.277], [6.564, 10.706, 13.634], [3.725, 12.453, 11.692], [6.78, 0.263, 10.482], [6.839, 8.936, 4.901]], "Se": [[6.085, 2.534, 10.471], [6.324, 6.536, 9.889], [8.46, 13.685, 8.814], [4.555, 5.368, 2.051], [3.973, 5.337, 11.894], [13.557, 9.755, 0.027], [12.234, 2.535, 6.262], [8.087, 9.535, 8.067], [7.452, 4.511, 13.198], [5.57, 10.876, 5.431], [8.705, 3.878, 4.712], [7.505, 0.265, 12.715], [3.579, 8.64, 13.684], [12.092, 9.728, 10.919], [10.83, 11.636, 3.393], [2.973, 9.331, 8.154], [5.45, 3.92, 6.792], [5.204, 13.699, 2.747], [5.345, 12.249, 9.947], [1.511, 13.024, 8.168], [2.611, 5.45, 7.867], [8.745, 1.613, 1.656], [11.317, 11.924, 7.164], [1.818, 13.107, 1.401], [0.802, 7.431, 11.002], [12.238, 1.797, 3.091], [1.105, 5.995, 0.719], [1.949, 10.899, 11.364], [5.873, 7.128, 6.068], [10.554, 5.004, 2.228], [4.575, 11.957, 0.028]]}}, "structure_relaxed_by_dft": {"cubic_cell_side_angstrom": 13.851, "positions_angstrom": {"As": [[13.638, 3.746, 3.096], [13.549, 12.46, 2.367], [11.822, 12.959, 12.554], [8.37, 9.04, 11.262], [11.979, 4.758, 12.51], [2.273, 9.394, 3.666], [4.829, 1.373, 4.591], [10.393, 9.58, 2.714], [4.089, 2.127, 7.864], [9.902, 11.91, 13.682], [1.891, 2.123, 6.659], [11.518, 6.175, 0.688], [3.026, 0.947, 11.263], [12.176, 2.43, 13.256], [0.253, 12.699, 4.749], [10.65, 1.182, 11.695], [8.46, 13.551, 4.889], [9.245, 9.198, 5.757], [2.459, 11.589, 4.863], [2.37, 1.091, 4.437], [0.625, 0.732, 11.534], [11.817, 1.211, 9.46], [11.476, 8.533, 8.954], [7.684, 10.731, 1.873], [3.347, 2.223, 13.359], [2.469, 3.911, 11.694], [10.9, 9.656, 0.269], [11.885, 11.876, 10.317], [13.273, 4.573, 5.473], [8.775, 3.853, 8.581], [12.63, 8.421, 5.539], [6.548, 8.62, 2.418], [12.315, 4.968, 9.586], [9.284, 7.064, 13.713], [1.295, 1.716, 0.906], [6.004, 8.98, 10.592], [8.284, 11.402, 11.843], [12.434, 8.324, 3.134], [1.93, 4.39, 5.824], [1.05, 7.613, 4.978], [4.828, 0.049, 6.699], [7.268, 3.031, 2.98], [8.515, 7.101, 2.262], [9.512, 5.994, 7.598], [2.158, 2.987, 2.883], [0.138, 2.207, 9.697], [10.32, 6.543, 9.869], [5.923, 8.475, 13.031]], "Ge": [[7.151, 5.142, 1.591], [0.577, 5.334, 12.496], [13.496, 7.071, 8.982], [1.557, 10.892, 7.069], [0.175, 10.029, 2.386], [7.229, 0.493, 6.862], [1.542, 7.483, 7.406], [6.724, 12.195, 3.709], [3.541, 6.467, 0.313], [11.129, 3.237, 8.262], [7.525, 2.946, 6.653], [6.289, 2.729, 12.883], [10.832, 2.582, 1.496], [7.449, 7.299, 7.875], [13.14, 10.796, 6.008], [9.754, 11.585, 5.467], [0.491, 12.421, 10.311], [6.517, 10.831, 13.501], [3.655, 12.483, 11.721], [6.704, 0.414, 10.524], [6.992, 8.968, 4.795]], "Se": [[5.97, 2.685, 10.441], [6.239, 6.672, 9.788], [8.411, 13.774, 8.881], [4.772, 5.317, 2.035], [4.105, 5.598, 12.016], [13.333, 9.667, 0.071], [12.145, 2.58, 6.207], [8.302, 9.532, 8.019], [7.919, 4.91, 13.204], [5.648, 10.842, 5.36], [8.616, 3.911, 4.74], [7.399, 0.51, 12.775], [3.674, 8.808, 0.158], [11.963, 9.606, 11.047], [10.83, 11.859, 3.33], [2.872, 9.259, 8.22], [5.358, 3.928, 6.811], [5.201, 13.695, 2.742], [5.345, 12.329, 10.01], [1.579, 12.957, 8.259], [2.453, 5.352, 7.984], [8.701, 1.535, 1.757], [11.367, 11.978, 7.15], [1.804, 13.25, 1.336], [0.798, 7.292, 11.101], [12.463, 1.634, 3.05], [1.25, 6.064, 0.84], [1.888, 10.909, 11.51], [6.068, 7.114, 5.932], [10.629, 4.767, 2.4], [4.521, 12.076, 0.026]]}}, "structure_as_vasp_had_left_it": {"cubic_cell_side_angstrom": 13.858, "positions_angstrom": {"As": [[13.644, 3.751, 3.095], [13.552, 12.467, 2.365], [11.83, 12.964, 12.561], [8.375, 9.036, 11.278], [11.99, 4.758, 12.519], [2.273, 9.392, 3.665], [4.83, 1.379, 4.597], [10.394, 9.586, 2.718], [4.088, 2.129, 7.871], [9.905, 11.919, 13.69], [1.886, 2.12, 6.667], [11.536, 6.178, 0.696], [3.03, 0.958, 11.266], [12.191, 2.423, 13.262], [0.254, 12.705, 4.749], [10.657, 1.181, 11.697], [8.465, 13.563, 4.889], [9.251, 9.2, 5.757], [2.463, 11.592, 4.863], [2.369, 1.088, 4.438], [0.625, 0.744, 11.534], [11.828, 1.203, 9.457], [11.478, 8.532, 8.96], [7.691, 10.742, 1.871], [3.35, 2.228, 13.37], [2.474, 3.918, 11.702], [10.899, 9.658, 0.271], [11.889, 11.881, 10.32], [13.275, 4.577, 5.475], [8.775, 3.854, 8.59], [12.63, 8.419, 5.546], [6.552, 8.625, 2.411], [12.319, 4.957, 9.604], [9.302, 7.075, 13.72], [1.292, 1.722, 0.905], [6.009, 8.989, 10.59], [8.292, 11.405, 11.843], [12.435, 8.323, 3.137], [1.927, 4.389, 5.827], [1.046, 7.61, 4.981], [4.826, 0.046, 6.704], [7.271, 3.031, 2.981], [8.527, 7.109, 2.265], [9.519, 5.995, 7.603], [2.161, 2.993, 2.887], [0.138, 2.215, 9.688], [10.319, 6.543, 9.883], [5.923, 8.482, 13.034]], "Ge": [[7.162, 5.146, 1.591], [0.581, 5.339, 12.509], [13.499, 7.064, 8.993], [1.558, 10.893, 7.072], [0.172, 10.03, 2.387], [7.231, 0.493, 6.865], [1.537, 7.481, 7.413], [6.726, 12.205, 3.709], [3.546, 6.476, 0.321], [11.13, 3.234, 8.264], [7.525, 2.948, 6.656], [6.299, 2.737, 12.89], [10.842, 2.578, 1.496], [7.451, 7.3, 7.874], [13.146, 10.798, 6.01], [9.757, 11.593, 5.469], [0.49, 12.43, 10.317], [6.52, 10.841, 13.505], [3.657, 12.498, 11.731], [6.714, 0.418, 10.53], [6.993, 8.972, 4.793]], "Se": [[5.978, 2.69, 10.443], [6.236, 6.676, 9.789], [8.421, 13.783, 8.884], [4.78, 5.321, 2.041], [4.111, 5.609, 12.027], [13.335, 9.664, 0.07], [12.147, 2.58, 6.205], [8.306, 9.535, 8.017], [7.929, 4.919, 13.207], [5.649, 10.85, 5.362], [8.62, 3.915, 4.742], [7.418, 0.516, 12.78], [3.675, 8.82, 0.164], [11.969, 9.609, 11.053], [10.837, 11.869, 3.331], [2.873, 9.258, 8.227], [5.355, 3.932, 6.811], [5.2, 13.708, 2.742], [5.352, 12.337, 10.02], [1.584, 12.96, 8.264], [2.451, 5.348, 7.991], [8.708, 1.531, 1.759], [11.373, 11.985, 7.155], [1.801, 13.26, 1.329], [0.796, 7.298, 11.112], [12.474, 1.632, 3.053], [1.251, 6.071, 0.849], [1.888, 10.92, 11.524], [6.069, 7.113, 5.927], [10.635, 4.766, 2.404], [4.525, 12.092, 0.032]]}}, "notes_on_the_results": {"why_null": "Values of youngs_modulus_gpa, bulk_modulus_gpa and shear_modulus_gpa that aren't known to be sound are left out."}, "run_times": ["melt and quench on a learned NEP in LAMMPS, and an anneal on PET-MAD-S 1.6, 6 runs (100 atoms): 746 to 902 s each on 4 vCPUs (Intel Xeon).", "r²SCAN+rVV10 relaxation in our DFT code, 6 runs (100 atoms): 62 to 157 s each on 8 vCPUs (AMD EPYC, Intel Xeon).", "r²SCAN optical spectrum and HSE06 levels in our DFT code, 6 runs (100 atoms): 112 to 302 s each on 16 vCPUs (AMD EPYC, Intel Xeon)."]}